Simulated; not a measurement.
{"material": "GaN with Zn on 16.7% of the cation sites and Zr on 16.7% of the cation sites, stress-free", "series": ["GaN with 8 X on cation sites and 8 Zr on cation sites, in a cell of 48 formula units, stress-free: the element X changes", "GaN with 8 Zn on cation sites and 8 X on cation sites, in a cell of 48 formula units, stress-free: the element X changes", "GaN with n Zn on cation sites and n Zr on cation sites, in a cell of 48 formula units, stress-free: the number n changes"], "method": "Plane-wave PAW DFT in our DFT code, with static nuclei, in a neutral periodic cell of 48 formula units, Ga32Zn8Zr8N48. Structures were searched with the learned potential PET-MAD, which also proposed the steps, and relaxed on r²SCAN+rVV10's forces at the k-point (¼, ¼, ¼). Values in r²SCAN, PBEsol and LDA are each relaxed again in that functional, on its own lattice, and HSE06's are single points on the r²SCAN+rVV10 structures. Energies, gaps and charges are taken on four k-points that include Γ, after a search for lower electronic states, which also tries spin in the main method, and in the others if the gap is narrow. A gap is between the last filled and the first empty level there, a defect's included. The smooth cutoff is centred at 570 eV, or 510 eV in HSE06. The cell's size and c/a are free, and it keeps its hexagonal shape. The cations are in one fixed quasi-random arrangement. Coordinations are Hoppe's effective ones, with their weighted bond lengths. The dopants' and vacancies' sites aren't searched again in the reversed state, so it can differ in energy. Uniform reversal is a climbing elastic band on which the columns of atoms along c are held in step. The atoms are otherwise free. A barrier is its top over the starting state. That top wasn't tested for a second unstable direction, so a lower way may lie beside it. The polarisation is half the charge that a reversal moves along c, by Berry phases. Those phases, and the images' and the reversed state's energies, are at (¼, ¼, ¼). The steepest slope is the field along c at which the band's own path would run downhill throughout. Nothing is relaxed in a field, so it only estimates the intrinsic coercive field. Real films switch by nuclei and moving walls, at lower fields. The free path holds no atoms, and its barrier depends on the cell's size. It was searched with PET-MAD, on which its way between the saddles rests. The other methods have only the saddle that is highest in the main one.", "known_errors": ["The checks against measurements give mean differences, for r²SCAN+rVV10 unless another method is named. Our marks were set beforehand. A value's is in brackets, and changes between compositions or stresses have to be within 50% of their size, with 80% going the right way.", "The polarisation, against the remanent one of AlScN, AlBN, AlYN, AlGdN, GaScN and ZnMgO films: 7% off on 15 values (mark 10%); the changes are 37% off; 6 of 6 go the right way. This met our marks.", "The steepest slope of a uniform reversal's energy against its polarisation, in stress-free cells, against alloy films' coercive fields: 4.0 times as large on 9 values (mark 50%). This missed our marks. In clamped AlScN it's 6 times. Films switch by nuclei and moving walls.", "That slope's relative changes, against those of coercive fields: the changes are 39% off; 12 of 14 go the right way. This met our marks.", "Barriers have no measured values. Other dopants weren't checked, nor the effects of vacancies.", "VASP's r²SCAN+rVV10 differs by 1% on 6 barriers (of 228 meV per formula unit on average).", "In undoped crystals, on 24 barriers (of 409 meV per formula unit on average), the differences from the RPA are 3% for r²SCAN+rVV10, 4% for r²SCAN, 8% for PBEsol, 4% for LDA and 2% for HSE06.", "The free path is searched twice, the second time harder, and the lower sound one is kept. ", "Our DFT code warns that the Berry phases' mesh is coarse, but 2×2×4 k-points changed 7 polarisations by 0.2% at most.", "Another quasi-random arrangement of the dopants changed 12 uniform barriers by 4% on average, and 19 meV per formula unit at most."], "starting_state": {"r²SCAN+rVV10": {"a_A": 3.267, "c_A": 5.213, "c_over_a": 1.596, "mean_u": 0.3826, "least_and_most_buckling_of_a_column_A": [0.44, 0.69], "volume_per_cation_site_A3": 24.09, "by_element": {"Ga": {"coordination": 3.9, "bond_A": 1.952, "bader_charge_e": 1.65}, "Zn": {"coordination": 3.9, "bond_A": 2.034, "bader_charge_e": 1.1}, "Zr": {"coordination": 4.0, "bond_A": 2.065, "bader_charge_e": 2.3}, "N": {"coordination": 3.9, "bond_A": 1.982, "bader_charge_e": -1.67}}}, "gap_eV": {"r²SCAN+rVV10": 1.74, "HSE06": 2.59}}, "uniform_reversal": {"by the layered hexagonal structure": {"motion": "Each buckled layer flattens, and buckles the other way.", "barrier_meV_per_formula_unit": {"r²SCAN+rVV10": 279.0, "r²SCAN": 286.5, "PBEsol": 260.3, "LDA": 269.6, "HSE06": 279.1}, "polarisation_uC_per_cm2": {"r²SCAN+rVV10": 121.3, "r²SCAN": 121.0, "PBEsol": 121.3, "LDA": 123.2}, "steepest_slope_as_a_field_there_and_back_MV_per_cm": {"r²SCAN+rVV10": [24.0, 25.0], "r²SCAN": [24.1, 24.6], "PBEsol": [22.3, 23.3], "LDA": [23.6, 24.7]}, "reversed_state's_energy_meV_per_formula_unit": {"r²SCAN+rVV10": -4.1, "r²SCAN": -3.8, "PBEsol": -4.1, "LDA": -4.7}, "r²SCAN+rVV10": {"anions'_mean_travel_against_the_cations_A": 1.225, "effective_charge_of_an_anion_over_that_travel_e": -2.98, "images": {"charge_switched_uC_per_cm2": [0.0, 7.1, 17.7, 34.4, 58.2, 87.6, 120.5, 153.2, 183.3, 207.9, 224.9, 235.5, 242.5], "energy_meV_per_formula_unit": [0.0, 12.4, 49.1, 108.2, 183.3, 251.2, 279.1, 251.9, 184.5, 108.7, 47.9, 9.1, -4.1], "largest_force_left_eV_per_A": 0.05}}, "top": {"r²SCAN+rVV10": {"a_A": 3.394, "c_A": 4.704, "c_over_a": 1.386, "mean_u": 0.4998, "least_and_most_buckling_of_a_column_A": [-0.01, 0.01], "volume_per_cation_site_A3": 23.47, "by_element": {"Ga": {"coordination": 3.6, "bond_A": 1.962, "bader_charge_e": 1.68}, "Zn": {"coordination": 3.6, "bond_A": 2.035, "bader_charge_e": 1.13}, "Zr": {"coordination": 4.4, "bond_A": 2.1, "bader_charge_e": 2.32}, "N": {"coordination": 3.7, "bond_A": 1.995, "bader_charge_e": -1.7}}}, "gap_eV": {"r²SCAN+rVV10": 1.43, "HSE06": 2.3}}}}, "lowest_free_path_found": {"search": "PET-MAD relaxed 10 paths, towards 1 reversed state. The one that was kept, by its r²SCAN+rVV10 top, began as the route by the layered hexagonal structure, taken by single columns. It has 15 high summits in PET-MAD, of which r²SCAN+rVV10 refined 1.", "barrier_meV_per_formula_unit": {"r²SCAN+rVV10": 86.9, "r²SCAN": 81.3, "PBEsol": 81.1, "LDA": 87.3, "HSE06": 77.1}, "r²SCAN+rVV10": {"barrier_eV_per_cell": 4.17, "barrier_over_the_lowest_uniform_one": 0.31, "columns_at_the_top": {"under a fifth of the way": 8, "on their way": 2, "over four fifths of the way": 14}}, "top": {"r²SCAN+rVV10": {"a_A": 3.279, "c_A": 5.283, "c_over_a": 1.611, "mean_u": 0.5329, "least_and_most_buckling_of_a_column_A": [-0.72, 0.67], "volume_per_cation_site_A3": 24.6, "by_element": {"Ga": {"coordination": 3.9, "bond_A": 1.946, "bader_charge_e": 1.66}, "Zn": {"coordination": 3.8, "bond_A": 2.029, "bader_charge_e": 1.1}, "Zr": {"coordination": 4.0, "bond_A": 2.068, "bader_charge_e": 2.31}, "N": {"coordination": 3.8, "bond_A": 1.977, "bader_charge_e": -1.67}}}, "gap_eV": {"r²SCAN+rVV10": 1.78, "HSE06": 2.64}}}, "changes": {"from": "GaN, stress-free", "the barrier to uniform reversal by the layered hexagonal structure, in meV per formula unit": {"r²SCAN+rVV10": -211.2, "r²SCAN": -208.9, "PBEsol": -207.8, "LDA": -217.4, "HSE06": -210.6, "methods_agree_on_the_sign": "yes"}, "the barrier on the lowest free path found, in meV per formula unit": {"r²SCAN+rVV10": -39.3, "r²SCAN": -38.7, "PBEsol": -37.4, "LDA": -39.3, "HSE06": -39.3, "methods_agree_on_the_sign": "yes"}, "the polarisation that reverses by the layered hexagonal structure, in μC/cm²": {"r²SCAN+rVV10": -12.9, "r²SCAN": -12.5, "PBEsol": -12.4, "LDA": -13.4, "methods_agree_on_the_sign": "yes"}}, "r²SCAN+rVV10_structure_at_the_top_by_the_layered_hexagonal_structure": {"cell_A": [[10.183, 0.0, 0.0], [0.0, 11.758, 0.0], [0.0, 0.0, 9.408]], "fractional_positions": {"Ga": "0.9957 0.0093 0.9686; 0.1668 0.2457 0.9734; 0.0006 0.1636 0.2232; 0.9902 0.0036 0.4722; 0.1632 0.2463 0.4687; 0.0007 0.1692 0.7184; 0.1642 0.4106 0.7192; 0.9991 0.6738 0.2212; 0.1670 0.9291 0.2221; 0.9960 0.4982 0.4704; 0.9923 0.6667 0.7183; 0.1653 0.9313 0.7182; 0.3309 0.1645 0.2292; 0.4992 0.4057 0.2240; 0.5027 0.2438 0.4811; 0.3385 0.4985 0.9600; 0.5058 0.7516 0.9479; 0.4979 0.9248 0.2156; 0.5096 0.7562 0.4919; 0.5001 0.9212 0.7253; 0.8311 0.2431 0.9614; 0.6647 0.1580 0.2239; 0.6677 0.9946 0.4722; 0.8298 0.2435 0.4817; 0.6672 0.1601 0.7189; 0.8333 0.4137 0.7176; 0.6625 0.5002 0.9525; 0.8343 0.9231 0.2058; 0.6676 0.5002 0.4909; 0.8302 0.7560 0.4763; 0.6742 0.6689 0.7248; 0.8324 0.9207 0.7355", "Zn": "0.1683 0.4105 0.2224; 0.3346 0.0013 0.9653; 0.3390 0.0054 0.4763; 0.3286 0.1624 0.7115; 0.5034 0.4118 0.7210; 0.3382 0.6663 0.7196; 0.6648 0.9945 0.9700; 0.8302 0.7576 0.9631", "Zr": "0.0030 0.4976 0.9708; 0.1666 0.7608 0.9570; 0.1638 0.7582 0.4814; 0.4976 0.2458 0.9588; 0.3406 0.6657 0.2165; 0.3360 0.4922 0.4849; 0.8282 0.4083 0.2286; 0.6720 0.6701 0.2152", "N": "0.9997 0.0023 0.2192; 0.1605 0.2449 0.2240; 0.9952 0.1671 0.4744; 0.1532 0.4136 0.4801; 0.9972 0.0047 0.7214; 0.1612 0.2502 0.7178; 0.9980 0.1731 0.9671; 0.1785 0.4131 0.9607; 0.9988 0.5088 0.2125; 0.1629 0.7574 0.2187; 0.9919 0.6612 0.4718; 0.1550 0.9262 0.4707; 0.9961 0.5002 0.7279; 0.1602 0.7540 0.7182; 0.9968 0.6702 0.9676; 0.1566 0.9281 0.9690; 0.3327 0.9996 0.2257; 0.5040 0.2441 0.2161; 0.3338 0.1786 0.4547; 0.5133 0.4093 0.4662; 0.3330 0.9949 0.7155; 0.5050 0.2437 0.7251; 0.3247 0.1671 0.9868; 0.5008 0.4236 0.9775; 0.3390 0.4921 0.2295; 0.5057 0.7612 0.2197; 0.3441 0.6711 0.4584; 0.5051 0.9134 0.4745; 0.3291 0.4972 0.7132; 0.5095 0.7490 0.7208; 0.3417 0.6635 0.9805; 0.4989 0.9099 0.9659; 0.6667 0.9971 0.2355; 0.8314 0.2365 0.2242; 0.6668 0.1639 0.4724; 0.8325 0.4145 0.4681; 0.6688 0.9984 0.7065; 0.8315 0.2510 0.7184; 0.6741 0.1621 0.9701; 0.8239 0.4104 0.9775; 0.6571 0.4941 0.2228; 0.8435 0.7592 0.2323; 0.6679 0.6640 0.4657; 0.8347 0.9170 0.4709; 0.6755 0.5036 0.7204; 0.8342 0.7530 0.7083; 0.6663 0.6628 0.9746; 0.8391 0.9220 0.9697"}}, "run_times": ["one route's r²SCAN+rVV10 relaxations and elastic bands in our DFT code, with starts and steps from PET-MAD (96 atoms): 912 s on 8 vCPUs (AMD EPYC).", "a search for paths with PET-MAD, and its r²SCAN+rVV10 saddles in our DFT code, 2 runs (96 atoms): 2,945 to 4,992 s each on 16 vCPUs (AMD EPYC, Intel Xeon).", "r²SCAN+rVV10 single points in our DFT code, with a search for lower electronic states and Bader charges (96 atoms): 504 s on 16 vCPUs (AMD EPYC).", "the phases, bands and saddle relaxed again in r²SCAN, in our DFT code, with steps from PET-MAD (96 atoms): 680 s on 8 vCPUs (AMD EPYC).", "r²SCAN single points in our DFT code, with a search for lower electronic states (96 atoms): 268 s on 16 vCPUs (AMD EPYC).", "the phases, bands and saddle relaxed again in PBEsol, in our DFT code, with steps from PET-MAD (96 atoms): 511 s on 8 vCPUs (AMD EPYC).", "PBEsol single points in our DFT code, with a search for lower electronic states (96 atoms): 73 s on 16 vCPUs (AMD EPYC).", "the phases, bands and saddle relaxed again in LDA, in our DFT code, with steps from PET-MAD (96 atoms): 489 s on 8 vCPUs (AMD EPYC).", "LDA single points in our DFT code, with a search for lower electronic states (96 atoms): 57 s on 16 vCPUs (AMD EPYC).", "HSE06 single points in our DFT code, with a search for lower electronic states (96 atoms): 64 s on one H200.", "r²SCAN+rVV10 single points in our DFT code, with a search for lower electronic states and Berry phases (96 atoms): 383 s on 16 vCPUs (AMD EPYC).", "r²SCAN single points in our DFT code, with a search for lower electronic states and Berry phases (96 atoms): 427 s on 16 vCPUs (AMD EPYC).", "PBEsol single points in our DFT code, with a search for lower electronic states and Berry phases (96 atoms): 103 s on 16 vCPUs (AMD EPYC).", "LDA single points in our DFT code, with a search for lower electronic states and Berry phases (96 atoms): 90 s on 16 vCPUs (AMD EPYC)."]}